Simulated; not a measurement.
{"formula": "Y2Pt5Cu2Ga", "space_group": "P4/mbm", "property": "plasma frequency and Fermi velocity", "method": {"name": "r²SCAN", "program": "The DFT code and BoltzTraP2 26.3.1", "known_error": "In our tests on 28 metals, its plasma frequencies missed the measured ones by 13% in the median and were mostly too high, most of all in the magnets Fe and FeSn, at 1.7 and 2.6 times the measured."}, "notes": ["BoltzTraP2 interpolated the bands from 2880 irreducible k-points. The sums over the Fermi surface are at 300 K, without spin–orbit coupling. The plasma frequency is Drude's, unscreened. All electrons are taken to have one mean free path λ, which isn't calculated. Correlations that make electrons heavier are left out."], "values": {"plasma_frequency_eV": 3.18, "rms_fermi_velocity_1e5_m_per_s": 4.9, "resistivity_times_mean_free_path_1e-16_ohm_m2": 26.2, "lowest_plasma_frequency_eV": 2.26, "highest_plasma_frequency_eV": 4.48, "resistivity_times_mean_free_path_along_best_axis_1e-16_ohm_m2": 14.5, "resistivity_times_mean_free_path_along_worst_axis_1e-16_ohm_m2": 43.6}, "structure": {"cell": {"a": 9.335, "c": 3.802}, "sites": [["Y", "4g", 0.1747, 0.6747, 0], ["Pt", "2c", 0, 0.5, 0.5], ["Pt", "8j", 0.0669, 0.2036, 0.5], ["Cu", "4g", 0.3765, 0.8765, 0], ["Ga", "2a", 0, 0, 0]], "relaxed_in": "r²SCAN", "starting_structure": "a calculated one from the Alexandria database"}, "ground_state": {"method": "r²SCAN", "program": "dft", "energy_above_hull_meV_per_atom": 32, "magnetic_order": "none"}, "notes_on_the_results": {"notes": ["The plasma frequency is 2.26 eV in the ab plane and 4.48 along c, with a root mean square of 3.18. On their own k-mesh, these sums have 0.27 states per eV and atom at the Fermi level.", "The resistivity times λ is 43.6 × 10⁻¹⁶ Ω m² in the ab plane and 14.5 along c, with a harmonic mean of 26.2."]}, "run_times": {"this_property": ["r²SCAN single point with band energies, 16 runs (20 atoms, 126 k-points): from 10 s (bands at 36 k-points) to 1.9 min (bands at 320 k-points) on 16 vCPUs, summing to 17 min.", "BoltzTraP2, band interpolation and Boltzmann transport, 6 runs (20 atoms, 10 bands): from 2 s (36 irreducible k-points) to 56 s (2,880 irreducible k-points) on 4 vCPUs (AMD EPYC), summing to 75 s.", "Together these used 4.6 vCPU-hours."]}}